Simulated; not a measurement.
{"formula": "Sr(OH)Cl", "space_group": "P6_3mc", "property": "elastic stiffness", "method": {"name": "r²SCAN, from the stresses under strains of about 1% with the atoms relaxed, at 0 K", "program": "dft", "known_error": "In our tests of r²SCAN on semiconductors and insulators without moments, the bulk modulus was typically 6% from the measured one (167 crystals), and the shear modulus 4%, mostly too high (57)."}, "notes": ["The constants are the independent ones, in Voigt's notation, with x along a and y in the plane of a and b.", "The first three moduli are a polycrystal's, as Hill's means of Reuss's and Voigt's bounds, and they give the sound speeds and the Debye temperature. The hydrostatic bulk modulus is a single crystal's, in the limit of zero pressure. The minimum conductivity is Cahill's estimate of what vibrations alone would carry in the same solid fully disordered, at high temperature, and isn't the crystal's.", "An elastically stable crystal can still have unstable vibrations.", "The remaining notes are on the crystal's structure and ground state.", "The gap in r²SCAN is typically 20 to 30% too narrow, by our tests."], "structure": {"cell": {"a": 4.152, "c": 9.944}, "sites": [["Sr", "2b", "1/3", "2/3", 0], ["O", "2a", 0, 0, 0.066], ["H", "2a", 0, 0, 0.1631], ["Cl", "2b", "1/3", "2/3", 0.3124]], "relaxed_in": "r²SCAN", "starting_structure": "a calculated one from the Materials Project"}, "values": {"bulk_modulus_GPa": 39.9, "shear_modulus_GPa": 17.5, "young_modulus_GPa": 45.8, "poisson_ratio": 0.31, "elastically_stable": true, "elastic_constants_GPa": {"C11": 71.5, "C12": 32.9, "C13": 23.1, "C33": 61.3, "C44": 14.1}, "density_g_per_cm3": 3.13, "hydrostatic_bulk_modulus_GPa": 39.6, "bulk_modulus_bounds_GPa": [39.6, 40.3], "shear_modulus_bounds_GPa": [17.2, 17.8], "universal_anisotropy_index": 0.21, "bulk_over_shear_modulus": 2.28, "young_moduli_along_x_y_z_GPa": [53.5, 53.5, 51.1], "linear_compressibilities_along_x_y_z_per_TPa": [7.16, 7.16, 10.9], "longitudinal_sound_speed_km_per_s": 4.49, "transverse_sound_speed_km_per_s": 2.36, "mean_sound_speed_km_per_s": 2.64, "debye_temperature_K": 297, "minimum_lattice_thermal_conductivity_W_per_m_K": 0.73}, "ground_state": {"method": "r²SCAN", "program": "dft", "energy_above_hull_meV_per_atom": 0, "magnetic_order": "none"}, "run_times": {"this_property": ["r²SCAN relaxation in a fixed cell for the elastic constants, 3 runs (8 atoms, 147 k-points): from 11 s (3 steps) to 13 s (4 steps) on 4 vCPUs (AMD EPYC), summing to 37 s.", "r²SCAN relaxation in a fixed cell for the elastic constants, 2 runs (8 atoms, 147 k-points, 5 steps): 10 to 13 s each on 16 vCPUs (AMD EPYC).", "Together these used 8.6 vCPU-minutes."]}}